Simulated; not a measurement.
{"formula": "ScSb3Te6", "space_group": "R-3m", "property": "point defect", "of": {"defect": "Zr on Sc's site"}, "method": {"name": "r²SCAN+rVV10 supercell at one k-point, searched from several starting structures in PBEsol, corrected for its size, and set against HSE06's band edges, with the energies of the states that are stable or nearly so from a larger supercell of 120 atoms", "program": "VASP 6.6.1, with our DFT code for the band edges and the permittivity, and pydefect 0.10.1 for the correction", "known_error": "Twenty donors' levels were 0.15 eV from measured ones on average, but the seven deeper than 0.1 eV were 0.4 off and the worst 1.4; formation energies were 0.5 eV off for Schottky and Frenkel pairs, nearly all in halides, and a like calculation of neutral oxygen vacancies was 0.8 eV off; those tests had no larger supercell."}, "notes": ["Charges from +1 to −1 were calculated, in a supercell of 60 atoms whose images lie 11.5 Å apart. There, at one mean-value k-point, away from Γ, VASP relaxed ten defect structures with PBEsol, and then, with r²SCAN+rVV10, the best at each charge that the defect held. A relaxation stops, often at its first step in the second functional, once it is predicted to gain under 4 meV more in the first or 8 meV in the second, and that gain is counted. One that runs out of steps may have up to 50 meV left. The size correction (after Kumagai and Oba) uses a static permittivity of 17 to 76 by axis.", "The remaining notes are on the crystal's structure and ground state.", "Without spin–orbit coupling, a narrow gap in r²SCAN+rVV10 of a compound of Sb, Te, Hg or Tl can be too wide as well as too narrow."], "caution": "Some of these results are doubtful; see the notes after them.", "values": {"host_band_gap_eV": 0.98, "stable_charges": [1, 0], "further_charges_may_be_stable": true, "transition_levels": [{"charges": "+1/0", "above_valence_band_eV": 0.92, "below_conduction_band_eV": 0.06, "kind": "probably a shallow donor"}], "formation_energy_with_fermi_level_at_valence_band_top_eV": {"+1": 0.04, "0": 0.95}, "formation_energy_with_fermi_level_in_mid_gap_eV": 0.53, "growth_for_these_energies": {"favours_the_defect": "most", "chemical_potentials_from_elements_at_0_K_eV": {"Zr": -2.77, "Sc": -3.3}, "in_equilibrium_with": ["the phases into which the crystal would decompose, in its place", "solid Sb₂Te₃ from the Materials Project", "solid Sb₈Te₉", "solid ZrTe₂ from the Materials Project"]}, "unpaired_electrons": {"+1": 0, "0": 1}}, "structure": {"cell": {"a": 8.486, "c": 31.159}, "sites": [["Sc", "6c", 0, 0, 0.3897], ["Sb", "18h", 0.166, 0.834, 0.9348], ["Te", "3a", 0, 0, 0], ["Te", "6c", 0, 0, 0.2133], ["Te", "9e", 0.5, 0, 0], ["Te", "18h", 0.1575, 0.8425, 0.5524]], "relaxed_in": "r²SCAN+rVV10", "starting_structure": "an ordered model of a disordered alloy, made by putting other elements into a structure from the Materials Project or the Crystallography Open Database and relaxing it with the learned potential PET-OMat"}, "ground_state": {"method": "r²SCAN+rVV10", "program": "our DFT code", "energy_above_hull_meV_per_atom": 8, "magnetic_order": "none"}, "notes_on_the_results": {"notes": ["Aligned by the mean electrostatic potential, HSE06's valence-band top lies 0.12 eV below r²SCAN+rVV10's, and its conduction-band bottom 0.17 eV above r²SCAN+rVV10's, whose gap is 0.69 eV with the supercell's settings. These values leave out spin–orbit coupling, which narrows the ground state's gap by 0.08 eV. Unless it is said below, a deep level stays put while those edges move, so its depth changes by that edge's shift.", "With r²SCAN+rVV10, VASP also relaxed the states that are stable or nearly so in a larger supercell, of 120 atoms whose images lie 16.6 Å apart, and corrected them likewise. That changed their energies by 0.00 eV at +1 and +0.03 eV at 0. The results include those changes, while the structures and any other state's energy are the first cell's. Counting from the valence-band top, the first cell alone gave (+1/0) at 0.89 eV.", "At a charge of 0 the electron has a wide orbital made of the band's own states, so that electron's energy is counted from the conduction-band bottom, and moves with it from r²SCAN to HSE06.", "At a charge of +1, it has 6 Te at 2.90 to 3.00 Å, where Sc had 6 Te at 2.93 to 3.01 Å. At a charge of 0, with one unpaired electron and 38% of the atoms' spin on one Zr, it has 6 Te at 2.90 to 3.01 Å, where Sc had 6 Te at 2.93 to 3.01 Å.", "These energies put the crystal 8 meV per atom above its competing phases of other formulas, which is within the functional's error, so it is taken as level with them, which narrows the chemical potentials' range or fixes them.", "Where Zr has a partly filled d or f shell, its levels are less sure, since r²SCAN misplaces such a shell. At a charge of −1 the extra electrons spread widely from each of the search's usual starting structures that settled in PBEsol, whose conduction band lies too low. So four distorted starting structures were relaxed again at a k-point where that band lies 0.21 eV higher. None gave a settled structure with those electrons localised in the gap. A DX centre isn't ruled out.", "The level (+1/0) is probably shallow, since nearly all of its depth is the correction for the cell's size. Only the nearest neighbours are listed, so longer bonds may be left out."]}, "run_times": {"this_property": ["Our DFT code, r²SCAN single point (20 atoms, 16 k-points): 10 s on 4 vCPUs (AMD EPYC).", "Our DFT code, r²SCAN single point (20 atoms, 108 k-points): 12 s on 16 vCPUs (AMD EPYC).", "Our DFT code, r²SCAN single point with band energies, 2 runs (20 atoms, 49 k-points): 12 s (bands at 19 k-points) and 15 s (bands at 39 k-points) on 16 vCPUs (AMD EPYC).", "Our DFT code, r²SCAN single point with band energies (20 atoms, 36 k-points, bands at 4 k-points): 14 s on 4 vCPUs (AMD EPYC).", "Our DFT code, HSE06 single point with band energies (20 atoms, 25 k-points, bands at 4 k-points): 2.4 min on 32 vCPUs (AMD EPYC).", "Our DFT code, r²SCAN DFPT Γ-point phonons, permittivity and Born charges with their ground state (20 atoms, 49 k-points, 196-point k-mesh for the density and further k-points of its own for the field's response): 9.3 min on 16 vCPUs (AMD EPYC).", "pydefect, finite-size charge corrections, 11 runs: 2 to 3 s each on 4 vCPUs (AMD EPYC), summing to 28 s.", "Its runs, timed or not, include those on the perfect crystal, and any on an element, but not those behind its hull of competing phases."]}}